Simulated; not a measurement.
{"formula": "LaZrNi4Ga2", "space_group": "P-6m2", "property": "relaxed structure and formation energy", "method": {"name": "r²SCAN", "program": "dft", "known_error": "On alloys and other crystals with few anions or none in our tests, it missed measured formation enthalpies by 0.05 eV per atom and volumes by 1.5% on average. Its competing phases and elements may have used any of our builds. Put on one zero, their energies agreed within 0.13 meV per atom in nine of ten, but about one magnetic run in fifty ended in another state."}, "notes": ["A learned potential took the relaxation's first steps, and DFT finished it. No distortion of lower symmetry was looked for, except any that an order of spins or orbitals brings, so the crystal may be unstable against one.", "The hull is built from a list of measured and predicted phases of these elements, in the same method. Most of those were relaxed by a learned potential and then loosely by DFT, which in a few left the potential's cell as it was.", "In our tests the cohesive energies of 22 transition metals missed by 0.4 eV per atom on average, and a compound carries its elements' errors in proportion.", "The states at the Fermi level are averaged over about 0.1 eV.", "A label such as Ni1 counts that element's sites, in the structure's order.", "Our list of phases has no other structure of this formula, so none was compared."], "structure": {"cell": {"a": 4.126, "c": 8.753}, "sites": [["La", "1a", 0, 0, 0], ["Zr", "1d", "1/3", "2/3", 0.5], ["Ni", "2g", 0, 0, 0.3445], ["Ni", "2h", "1/3", "2/3", 0.2092], ["Ga", "2i", "2/3", "1/3", 0.2763]], "relaxed_in": "r²SCAN", "before_relaxation": {"source": "a calculated one from the Open Quantum Materials Database", "space_group": "P-6m2", "cell": {"a": 4.144, "c": 8.766}, "sites": [["La", "1a", 0, 0, 0], ["Zr", "1d", "1/3", "2/3", 0.5], ["Ni", "2g", 0, 0, 0.3443], ["Ni", "2h", "1/3", "2/3", 0.2028], ["Ga", "2i", "2/3", "1/3", 0.2754]]}}, "values": {"formation_energy_eV_per_atom": -0.512, "energy_above_hull_meV_per_atom": 47, "cohesive_energy_eV_per_atom": 4.75, "band_gap_eV": 0.0, "states_at_fermi_level_per_eV_per_atom": 0.75, "unenhanced_sommerfeld_coefficient_mJ_per_K2_per_mol_of_atoms": 1.76, "density_g_per_cm3": 7.78, "volume_Å3_per_atom": 16.13, "magnetic_order": "none", "dimensions_of_bonding": 3, "is_polar": false, "nearest_neighbours_Å": {"Ni–Ga": 2.45, "Zr–Ni": 2.55, "La–Ni": 3.0}, "neighbours": {"La": "8 Ni (6 at 3.00 and 2 at 3.02 Å) and 6 Ga at 3.39 Å", "Zr": "8 Ni (2 at 2.55 and 6 at 2.74 Å) and 6 Ga at 3.08 Å", "Ni1": "3 Ga at 2.46 Å, 4 Ni (3 at 2.66 and 1 at 2.72 Å), 3 Zr at 2.74 Å and 1 La at 3.02 Å", "Ni2": "3 Ga at 2.45 Å, 1 Zr at 2.55 Å, 3 Ni at 2.66 Å and 3 La at 3.00 Å", "Ga": "6 Ni (3 at 2.45 and 3 at 2.46 Å), 3 Zr at 3.08 Å and 3 La at 3.39 Å [distorted icosahedron]"}, "shortest_distances_of_other_pairs_Å": {"Ga–Ga": 3.92}, "lowest_mixture_of_other_formulas": [{"formula": "Ni2ZrGa", "space_group": "P6_3/mmc", "share_of_atoms": 0.5, "formation_energy_eV_per_atom": -0.606, "structure_is_from": "OQMD"}, {"formula": "LaNiGa", "space_group": "P2_1/c", "share_of_atoms": 0.25, "formation_energy_eV_per_atom": -0.615, "structure_is_from": "the Materials Project"}, {"formula": "LaNi4Ga", "space_group": "Cmmm", "share_of_atoms": 0.25, "formation_energy_eV_per_atom": -0.408, "structure_is_by_analogy": true}], "energy_above_that_mixture_meV_per_atom": 47}, "notes_on_the_results": {"notes": ["The formation energy is relative to double hcp La, ω-Zr (lower in r²SCAN than its usual form), ferromagnetic fcc Ni and α-Ga.", "The Ni₂ZrGa in the mixture lies 66 meV per atom below a measured form, which is in space group Fm-3m (COD 1522464).", "No lower state came from starting with parallel spins. The first, coarse run had moments, which died in the relaxation."]}, "run_times": {"relaxation_and_ground_state": ["The learned potential PET-OMat, first guess at the structure, which DFT may not use (8 atoms): 7 s on 4 vCPUs (AMD EPYC).", "r²SCAN single point, 5 runs (8 atoms): from 7 s (108 k-points, spin-polarised) to 14 s (324 k-points, spin-polarised, light settings) on 4 vCPUs, summing to 49 s.", "r²SCAN relaxation, 2 runs (8 atoms, 405 k-points, spin-polarised, 5 steps): 9 to 24 s each on 16 vCPUs.", "r²SCAN single point with band energies (8 atoms, 500 k-points, bands at 158 k-points): 15 s on 4 vCPUs (AMD EPYC).", "Together these used 14 vCPU-minutes."]}}